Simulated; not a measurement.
{"formula": "ScFeGa", "space_group": "C2/m", "property": "magnetic ordering temperature, exchange couplings and magnons", "method": {"name": "r²SCAN linear response, with a classical Monte Carlo", "program": "The DFT code and UppASD 6.0.2"}, "notes": ["These values belong to the calculated collinear order, which may well not be the real one, and another order would have others.", "The spins are turned slightly, with all the electrons free to relax, and the energy is mapped on E = −Σ J e·e over pairs of unit vectors, so a positive J favours parallel spins.", "The Curie–Weiss temperature is much rougher than an ordering temperature, and can have the wrong sign where couplings compete.", "A coupling's neighbours are the number of such pairs that an atom of its first site has, on average.", "The remaining notes are on the crystal's structure and ground state.", "r²SCAN puts the magnetic metals Cr, Fe and Co too low in energy beside many of their compounds, so one that has been made can seem unstable, most of all where that element is among its competing phases.", "r²SCAN can give a metal moments that are too large, or that the real one lacks, and can choose the wrong order."], "caution": "Some of these results are doubtful; see the notes after them.", "values": {"curie_temperature_K": 409, "mean_field_temperature_K": 757, "curie_weiss_temperature_K": 757, "model_keeps_the_order": true, "magnon_bandwidth_meV": 397, "spin_wave_stiffness_meV_Å2": 301, "exchange_stiffness_pJ_per_m": 4.4, "mean_spins_with_what_they_induce_μB": {"Fe": 1.84}, "chief_couplings": [{"pair": "Fe–Fe", "distance_Å": 2.33, "neighbours": 1, "J_meV": 107.9}, {"pair": "Fe–Fe", "distance_Å": 3.58, "neighbours": 2, "J_meV": 15.9}, {"pair": "Fe–Fe", "distance_Å": 4.18, "neighbours": 2, "J_meV": 14.0}, {"pair": "Fe–Fe", "distance_Å": 4.79, "neighbours": 2, "J_meV": -4.6}, {"pair": "Fe–Fe", "distance_Å": 5.31, "neighbours": 4, "J_meV": 3.5}, {"pair": "Fe–Fe", "distance_Å": 5.35, "neighbours": 4, "J_meV": 6.9}, {"pair": "Fe–Fe", "distance_Å": 6.51, "neighbours": 2, "J_meV": -6.6}]}, "structure": {"cell": {"a": 9.751, "b": 4.182, "c": 6.513, "beta": 131.27}, "sites": [["Sc", "4i", 0.0482, 0, 0.2941], ["Fe", "4i", 0.3478, 0, 0.9024], ["Ga", "4i", 0.3298, 0, 0.2777]], "relaxed_in": "r²SCAN", "starting_structure": "a guess, made by putting other elements into another crystal's structure, and relaxing or resizing it with learned potentials"}, "ground_state": {"method": "r²SCAN", "program": "dft", "energy_above_hull_meV_per_atom": 141, "magnetic_order": "ferromagnetic", "kind_of_order_is_decided_in_this_method": false}, "notes_on_the_results": {"notes": ["In this calculation it is a metal. The moments on Sc (0.46 μB) and Ga (0.12 μB) count as induced, and not as spins. Induced moments are by Hirshfeld's partitioning.", "All of one atom's couplings add up to: Fe +196 meV. The model fades them out between 12 and 24 Å, and each sum is of the faded ones, though the chief couplings are given whole.", "In the model this order is stable against every small turn, so no spiral, canting or other order lies lower.", "Couplings that oppose this order cancel 31% of those that favour it. The Monte Carlo's figure is sensitive to errors in that share.", "The magnons are from linear spin-wave theory without anisotropy. Their stiffness is the geometric mean of three principal values that run from 70 to 650 meV Å². The higher magnons would be broadened by the electrons' spin flips.", "The response is on a k-mesh of 1,080 points, with a smearing of 0.1 eV.", "A metal's distant couplings converge slowly. In our test on 142 metals of up to 16 atoms, by the force theorem, a k-mesh 1.5 times as fine, with the couplings faded out by 36 Å, changed the mean-field temperature by a median 1%. It changed those stiffnesses and magnon speeds that we would give as values by a median 3%, and one in ten by over 14%, and it reversed the order's stability against small turns in 9 of the metals.", "The remaining notes are on the crystal's structure and ground state.", "Another structure of this formula, one built by analogy with a form of ScFeAl, in space group Amm2, lies 104 meV per atom below the crystal.", "The magnetic order is undecided, since the lowest states are too close to rank with confidence."]}, "run_times": {"this_property": ["r²SCAN single point (6 atoms, 160 k-points, spin-polarised, light settings): 16 s on 4 vCPUs (Intel Xeon).", "r²SCAN single point with exchange couplings (6 atoms, 1,080 k-points, spin-polarised): 12 min on 8 vCPUs (Intel Xeon).", "UppASD, classical Heisenberg Monte Carlo temperature scan with the model's ground state and spin waves (2 spins and 1,165 couplings per cell, supercells of some thousands of spins): 4.6 min on 4 vCPUs (AMD EPYC).", "Together these used 1.9 vCPU-hours."]}}